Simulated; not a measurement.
{"step": "SiCl2F* → SiClF* + Cl*", "face": "C54-TiSi₂(131)", "about": "Part of a network of reactions for the thermal atomic layer deposition of TiSi2 on itself. The slab was cut from the crystal at rev-vdW-DF2's lattice (a = 4.805, b = 8.267, c = 8.541 Å), and is 7.5 Å thick, with its lowest 50% of atoms held and Si and Ti outermost. In rev-vdW-DF2 its surface energy is 10% above that of the lowest face that was tried, (111), at chemical potentials midway between those of the film's equilibria with its two neighbouring solids. In rev-vdW-DF2's tests of this slab with Cl, CO and an adatom, a finer k-mesh than the energies' moved an energy of adsorption by up to 0.01 eV (0.8%), a wider cell (where the site was the same) by 0.008 eV (0.5%), and more held layers by 0.01 eV (0.7%), where the percentages are of those energies' mean size. By rev-vdW-DF2's static energies this ending would take up more Si even at the film's Si-poor limit, so a lone fragment here binds to a face that would probably be partly covered. The film is taken to be this form of the crystal, though it may grow in another, or be amorphous.", "method": "Plane-wave PAW DFT in our DFT code. rev-vdW-DF2 made the structures and vibrations, from starts that learned potentials proposed, and r²SCAN+rVV10, optB88-vdW and RPBE are single points on those structures. optB88-vdW is close kin to rev-vdW-DF2, so their agreement shows little, and RPBE has no dispersion, so it binds large fragments too weakly. A star marks what is adsorbed. Each fragment is alone in its cell on a clean face, where a film that grows is crowded and rough. Energies are electronic, with no zero-point energy unless they say so. The slab is Ti24Si48, with its lowest 36 atoms held, in a cell of 1.11 nm² by 25 Å, with a dipole correction. Its k-mesh is 2×2 shifted for structures and 3×3 shifted for energies, which are extrapolated from a Gaussian smearing of 0.2 eV. Each energy had a search for lower electronic states. rev-vdW-DF2's also tested for a magnet, and the other methods have spin only where it found one. Wavenumbers are with the slab held still, so by the reduced mass the stretch of a bond to one of its atoms is too low, by up to about half where that atom is much the lighter. Reactants and products are each at their lowest found, and apart, from runs that aren't among those timed here. Atoms count as bonded within 1.22 times the sum of their covalent radii plus 0.1 Å, and hollows of different stacking aren't told apart.", "search": "The learned potential PET-MAD began 18 scans and 40 guesses with the bonds half made, and refined the lowest, which it also tried at 24 other places. Another learned potential climbed from 32 copies of the lowest tops. DFT tried 3 of the lowest paths, and a lower one may exist. Moves between sites and conformers are taken to be faster than the step. One calculator jumped between all these structures, which is the likely cause of any warning on its trajectory's energy.", "known_errors": ["Against 15 barriers of small molecules on Ru, Rh, Ir and NiAl, derived from measurements (three are those of functionals that match molecular beams, one of them RPBE), the mean absolute error was 0.41 eV (46% of the mean size) in rev-vdW-DF2, 0.50 (55%) in r²SCAN+rVV10, 0.35 (39%) in optB88-vdW and 0.16 (18%) in RPBE. On average rev-vdW-DF2 put the 7 from the gas 0.56 eV (77%) too low, the 5 splittings on the surface 0.29 eV (31%) too low and the 3 recombinations 0.28 eV (22%) too high. In rev-vdW-DF2, 29 differences between them of over 0.2 eV (0.87 on average) were 58% off, and 86% had the right sign. So rev-vdW-DF2 missed our pass mark (0.2 eV and 25%, with differences under 50% off and 85% right in sign). RPBE met it. Trends between faces are barely tested. No measured case had a halogen, a precursor or a large ligand, or was on Mo or a silicide.", "A random 162 steps were searched again on PET-MAD alone, about three times as hard and from another seed. In rev-vdW-DF2 its top was over 0.1 eV lower (about 14% of a typical barrier) in 24, and that much higher in 11. Only 10 of the lower ones were converged saddles that lead to the products, and those were at most 0.5 eV lower.", "As a test of the program alone, VASP made r²SCAN+rVV10 single points on the same structures for 1099 steps of smaller fragments without spin. Its barriers differed from our DFT code's by a mean 0.004 eV (0.6% of their mean size), and by at most 0.03."], "outcome": "The top is a saddle that was converged on DFT's forces, with a negative curvature along its mode. DFT relaxations from its two sides gave the structures before and after it. Those could stop at 0.05 eV/Å, so either may be a shelf and no true minimum.", "top_above_the_reactants_eV": {"rev-vdW-DF2": 0.07, "r²SCAN+rVV10": 0.12, "optB88-vdW": 0.06, "RPBE": 0.09, "range": "0.06 eV, of values near zero (0.06 eV without RPBE)"}, "reaction_energy_eV": {"rev-vdW-DF2": -0.74, "r²SCAN+rVV10": -0.94, "optB88-vdW": -0.75, "RPBE": -0.8, "range": "0.20 eV, 25% of their mean size (0.20 eV without RPBE)", "signs": "agree"}, "rates": {"about": "By transition-state theory, at kT/h over the highest in free energy of the top and the two sides, with no tunnelling, diffusion or count of equivalent paths. Where two fragments meet, a constant is per site, and is to be multiplied by both coverages. The adsorbate's atoms vibrate harmonically on a rigid slab, with imaginary modes and those under 50 cm⁻¹ raised to that, which understates the entropy of what is loosely bound.", "°C": [200, 300, 400], "forward": {"rev-vdW-DF2_zero_point_change_to_the_top_eV": -0.01, "rev-vdW-DF2_prefactor_over_the_top_at_300_°C_per_s": "5.4e+12", "log10_rate_constant_per_s": {"rev-vdW-DF2": [12.1, 12.2, 12.3], "r²SCAN+rVV10": [11.6, 11.8, 12.0], "optB88-vdW": [12.2, 12.3, 12.4], "RPBE": [11.9, 12.0, 12.2], "range": [0.6, 0.5, 0.4], "range_without_RPBE": [0.6, 0.5, 0.4]}}, "backward": {"rev-vdW-DF2_zero_point_change_to_the_top_eV": -0.01, "rev-vdW-DF2_prefactor_over_the_top_at_300_°C_per_s": "5.2e+12", "log10_rate_constant_per_s": {"rev-vdW-DF2": [4.2, 5.7, 6.7], "r²SCAN+rVV10": [1.5, 3.5, 4.9], "optB88-vdW": [4.2, 5.7, 6.8], "RPBE": [3.2, 4.9, 6.1], "range": [2.7, 2.2, 1.9], "range_without_RPBE": [2.7, 2.2, 1.9]}}}, "in_rev-vdW-DF2": {"apart": {"SiCl2F*": "Si to 2 Si and 2 Ti; Cl to 1 Ti (×2)", "Cl*": "Cl to 1 Ti", "SiClF*": "F to 1 Ti; Si to 3 Si and 2 Ti; Cl to 1 Ti"}, "along_the_path": {"before": {"eV_against_the_top_on_the_structures_mesh": -0.07, "parting_Si2–Cl4_Å": 2.32, "bonded": "Si to 2 Si and 2 Ti; Cl to 1 Ti (×2)"}, "top": {"eV_against_the_top_on_the_structures_mesh": 0.0, "parting_Si2–Cl4_Å": 2.8, "bonded": "Si to 1 Si and 2 Ti; Cl to 1 Ti (×2)"}, "after": {"eV_against_the_top_on_the_structures_mesh": -0.36, "parting_Si2–Cl4_Å": 4.84, "bonded": "Si to 1 Si and 2 Ti; Cl to 1 Ti (×2)"}}, "at_the_top": {"bonds_to_the_slab_Å": {"Si2–Ti(s)": [2.46, 3.05], "Si2–Si(s)": [2.92], "Cl3–Ti(s)": [2.45], "Cl4–Ti(s)": [2.38]}, "own_bonds_Å": {"F1–Si2": 1.61, "Si2–Cl3": 2.28}, "bader_charge_e": -0.9, "bader_charges_e": {"F1": -0.85, "Si2": 1.24, "Cl3": -0.68, "Cl4": -0.62}, "work_function_eV": {"clean": 4.38, "with_it": 4.99}, "d_band_centre_of_the_bonded_atoms_when_clean_eV": 1.04, "largest_move_of_a_slab_atom_Å": 0.17, "wavenumbers_cm-1": "110i 67 75 79 116 156 175 193 229 254 333 838", "structure_Å": "F1 0.00 0.00 3.19; Si2 -0.27 0.60 1.73; Cl3 -0.54 2.75 2.43; Cl4 -3.01 0.34 2.21; Ti(s) 0.50 0.14 -0.57; Ti(s) -0.40 3.11 0.01; Si(s) -1.53 -1.30 -0.10; Ti(s) -3.98 -0.10 0.09"}}, "run_times": ["a search for a fragment's poses with the learned potential PET-MAD (76 atoms): 557 s on 16 vCPUs (Intel Xeon).", "a search for a step's saddles with the learned potential PET-MAD (76 atoms): 1,099 s on 16 vCPUs (Intel Xeon).", "rev-vdW-DF2 search for a saddle and its ends in our DFT code, with the learned potential PET-MAD choosing the steps, 2 runs (76 atoms): 433 to 872 s each on 16 vCPUs (Intel Xeon).", "rev-vdW-DF2 relaxation of a slab in our DFT code (72 atoms): 31 s on 16 vCPUs (AMD EPYC).", "rev-vdW-DF2 single point on a slab in our DFT code, with a search for lower electronic states, 3 runs (72 to 76 atoms): 14 to 344 s each on 16 vCPUs (AMD EPYC, Intel Xeon).", "r²SCAN+rVV10 single point on a slab in our DFT code, with a search for lower electronic states, 2 runs (72 to 76 atoms): 104 to 121 s each on 16 vCPUs (AMD EPYC).", "optB88-vdW single point on a slab in our DFT code, with a search for lower electronic states, 2 runs (72 to 76 atoms): 31 to 47 s each on 16 vCPUs (AMD EPYC, Intel Xeon).", "RPBE single point on a slab in our DFT code, with a search for lower electronic states, 2 runs (72 to 76 atoms): 24 to 40 s each on 16 vCPUs (AMD EPYC, Intel Xeon).", "searches for saddles and their ends with a learned potential, and not DFT (76 atoms): 36 s on one shared H100.", "rev-vdW-DF2 force constants of an adsorbate by finite differences in our DFT code (76 atoms): 546 s on 16 vCPUs (AMD EPYC)."]}